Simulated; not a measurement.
{"formula": "HfZrFeRh", "space_group": "F-43m", "property": "relaxed structure and formation energy", "method": {"name": "r²SCAN", "program": "dft", "known_error": "On magnetic metals in our tests, it missed measured formation enthalpies by 0.08 eV per atom and volumes by 2% on average. Its competing phases and elements may have used any of our builds. Put on one zero, their energies agreed within 0.13 meV per atom in nine of ten, but about one magnetic run in fifty ended in another state."}, "notes": ["A learned potential took the relaxation's first steps, and DFT finished it. No distortion of lower symmetry was looked for, except any that an order of spins or orbitals brings, so the crystal may be unstable against one.", "The values with spin–orbit coupling rest on a further run, with no atom moved and the spins started along c. All the others leave it out.", "The hull is built from a list of measured and predicted phases of these elements, in the same method. Most of those were relaxed by a learned potential and then loosely by DFT, which in a few left the potential's cell as it was.", "In our tests the cohesive energies of 22 transition metals missed by 0.4 eV per atom on average, and a compound carries its elements' errors in proportion.", "The states at the Fermi level are averaged over about 0.1 eV.", "Our list of phases has no other structure of this formula, so none was compared.", "r²SCAN puts the magnetic metals Cr, Fe and Co too low in energy beside many of their compounds, so one that has been made can seem unstable, most of all where that element is among its competing phases. In our tests, the formation energies of CoSb, Co₂P, Zr₂Co, HfCo₂, FeGe, FeSi and Cr₃Si lay about 0.1 to 0.2 eV per atom above measured ones, but those of Pt's alloys with Cr or Fe (CrPt₃, FePt, FePt₃ and Fe₃Pt) lay about as far below.", "r²SCAN can give a metal moments that are too large, or that the real one lacks, and can choose the wrong order."], "caution": "Some of these results are doubtful; see the notes after them.", "values": {"formation_energy_eV_per_atom": -0.482, "energy_above_hull_meV_per_atom": 79, "cohesive_energy_eV_per_atom": 6.02, "band_gap_eV": 0.0, "states_at_fermi_level_per_eV_per_atom": 0.44, "unenhanced_sommerfeld_coefficient_mJ_per_K2_per_mol_of_atoms": 1.03, "density_g_per_cm3": 10.54, "volume_Å3_per_atom": 16.88, "magnetic_order": "ferromagnetic", "kind_of_order_is_decided_in_this_method": false, "net_moment_μB_per_formula_unit": 1.06, "formation_energy_with_spin_orbit_eV_per_atom": -0.487, "band_gap_with_spin_orbit_eV": 0.0, "states_at_fermi_level_with_spin_orbit_per_eV_per_atom": 0.42, "dimensions_of_bonding": 3, "is_polar": false, "nearest_neighbours_Å": {"Hf–Rh": 2.8, "Zr–Fe": 2.8}, "neighbours": {"Hf": "4 Rh at 2.80 Å, 4 Fe at 2.80 Å and 6 Zr at 3.23 Å", "Zr": "4 Fe at 2.80 Å, 4 Rh at 2.80 Å and 6 Hf at 3.23 Å", "Fe": "4 Zr at 2.80 Å, 4 Hf at 2.80 Å and 6 Rh at 3.23 Å", "Rh": "4 Hf at 2.80 Å, 4 Zr at 2.80 Å and 6 Fe at 3.23 Å"}, "lowest_mixture_of_other_formulas": [{"formula": "HfZrRh2", "space_group": "Cmcm", "share_of_atoms": 0.5, "formation_energy_eV_per_atom": -0.929, "structure_is_from": "OQMD"}, {"formula": "HfFe2", "space_group": "Fd-3m", "share_of_atoms": 0.375, "formation_energy_eV_per_atom": -0.256, "structure_is_from": "the Materials Project"}, {"formula": "Zr", "share_of_atoms": 0.125}], "energy_above_that_mixture_meV_per_atom": 79}, "structure": {"cell": {"a": 6.464}, "sites": [["Hf", "4a", 0, 0, 0], ["Zr", "4b", 0.5, 0.5, 0.5], ["Fe", "4c", 0.25, 0.25, 0.25], ["Rh", "4d", 0.75, 0.75, 0.75]], "relaxed_in": "r²SCAN", "before_relaxation": {"source": "a calculated one from the Alexandria database", "space_group": "F-43m", "cell": {"a": 6.467}, "sites": [["Hf", "4a", 0, 0, 0], ["Zr", "4b", 0.5, 0.5, 0.5], ["Fe", "4c", 0.25, 0.25, 0.25], ["Rh", "4d", 0.75, 0.75, 0.75]]}}, "notes_on_the_results": {"notes": ["The formation energy is relative to hcp Hf, ω-Zr (lower in r²SCAN than its usual form), ferromagnetic bcc Fe and fcc Rh.", "The magnetic order is undecided, since the lowest states are too close to rank with confidence."]}, "run_times": {"relaxation_and_ground_state": ["The learned potential PET-OMat, first guess at the structure, which DFT may not use (4 atoms): 13 s on 4 vCPUs (AMD EPYC).", "r²SCAN single point, 9 runs: from 4 s (4 atoms, 8×8×8 k-mesh, light settings) to 94 s (16 atoms, 128 k-points, spin-polarised, light settings) on 4 vCPUs, summing to 3.5 min.", "r²SCAN single point (8 atoms, 1,728 k-points, spin-polarised): 36 s on 16 vCPUs (Intel Xeon).", "r²SCAN relaxation (4 atoms, 8×8×8 k-mesh, spin-polarised, 4 steps): 11 s on 4 vCPUs (AMD EPYC).", "r²SCAN relaxation, 3 runs (spin-polarised, 4 steps): from 14 s (4 atoms, 15×15×15 k-mesh) to 52 s (8 atoms, 1,728 k-points) on 16 vCPUs, summing to 82 s.", "r²SCAN single point, 2 runs (4 atoms, spin-polarised, light settings): 8 s (432 k-points) and 12 s (8×8×8 k-mesh) on 4 vCPUs (AMD EPYC).", "r²SCAN single point with band energies (4 atoms, 3,456 k-points, bands at 132 k-points, spin-polarised): 36 s on 4 vCPUs (AMD EPYC).", "r²SCAN single point with density of states (4 atoms, 13×13×13 k-mesh, spin-polarised): 24 s on 4 vCPUs (AMD EPYC).", "r²SCAN+SOC single point with density of states (4 atoms, 13×13×13 k-mesh): 50 s on 16 vCPUs (AMD EPYC).", "Together these used 66 vCPU-minutes."]}}